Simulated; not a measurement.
{"formula": "CrPd2Pt8", "space_group": "C2/m", "property": "Bader charges", "method": {"name": "r²SCAN, with Bader's analysis of the density", "program": "our DFT code", "known_error": "In our tests on over 100 crystals, our DFT code's and VASP's mean charges of an element differed by 0.01 e in the median, and by about 0.3 e at most, in perchlorates, where our DFT code's match a calculation with all the electrons."}, "notes": ["Sites are numbered by element in the order of the structure's list, and are given only where an element's atoms differ by 0.05 e or more.", "A Bader charge is not an oxidation state: in a salt it's usually smaller, and in an alloy it also counts how the atoms share the space.", "Our own script averages the atoms' charges, and gives any maximum of the density on a bond between two like atoms of a non-metal or metalloid to those atoms.", "Electrons between the atoms, as in an electride, count as an atom's unless the density has a maximum there.", "The values leave out spin–orbit coupling.", "The remaining notes are on the crystal's structure and ground state.", "r²SCAN puts the magnetic metals Cr, Fe and Co too low in energy beside many of their compounds, so one that has been made can seem unstable, most of all where that element is among its competing phases.", "r²SCAN can give a metal moments that are too large, or that the real one lacks, and can choose the wrong order."], "values": {"mean_charges_e": {"Cr": 1.23, "Pd": 0.12, "Pt": -0.18}, "charges_of_unlike_sites_e": {"Pt1": -0.17, "Pt2": -0.17, "Pt3": -0.22, "Pt4": -0.18}, "mean_basin_volumes_Å3": {"Cr": 9.2, "Pd": 14.0, "Pt": 16.0}}, "structure": {"cell": {"a": 14.177, "b": 3.893, "c": 6.222, "beta": 105.56}, "sites": [["Cr", "2a", 0, 0, 0], ["Pd", "4i", 0.2752, 0, 0.3671], ["Pt", "4i", 0.0892, 0, 0.4378], ["Pt", "4i", 0.1801, 0, 0.9107], ["Pt", "4i", 0.368, 0, 0.8277], ["Pt", "4i", 0.4541, 0, 0.2745]], "relaxed_in": "r²SCAN", "starting_structure": "a calculated one from the Alexandria database"}, "ground_state": {"method": "r²SCAN", "program": "our DFT code", "energy_above_hull_meV_per_atom": 9, "magnetic_order": "antiferromagnetic"}, "run_times": {"this_property": ["Our DFT code, r²SCAN single point with Bader charges (22 atoms, 300 k-points, spin-polarised): 1.7 min on 16 vCPUs (AMD EPYC)."]}}